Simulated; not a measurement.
{"material": "amorphous Si₅₄Y₄₀B₆ oxide", "nominal_atomic_percent": {"B": 2.17, "O": 63.9, "Si": 19.49, "Y": 14.44}, "how_its_cells_were_made": "The learned potential PET-MAD-S 1.6 cooled 6 melts of about 97 atoms (starting temperature 3800 to 4500 K) at 110 to 120 K/ps, with its pressure corrected to DFT's, to 45% of their starting temperature, and then to 300 K in a few ps. VASP, in r²SCAN+rVV10 without spin, then relaxed each glass's atoms and volume at 0 K. Springs kept the hot anions from pairing. So fast a quench leaves more disorder than a real glass has, and the composition may really crystallise or unmix.", "caution": "Some of these results are doubtful; see the notes after them.", "cells": 6, "density": {"method": "The volume that VASP's r²SCAN+rVV10 gave after the learned potential's quench.", "known_error": "It was 4% from the measured density (root mean square) in 45 oxide glasses and dense films.", "g_per_cm3": 3.57}, "thermal_conductivity": {"method": "Calculated by the harmonic theory of Allen and Feldman, in r²SCAN+rVV10 without spin, by our plane-wave PAW DFT code. That relaxed each cell's atoms again at its volume, to 0.003 eV/Å, and found its force constants by perturbation theory, at 500 eV and Γ. They were interpolated to 4×4×4 wavevectors, with the long-ranged forces of the Born charges. A mode's diffusivity sums its couplings to the others by the heat flux, and we gave that sum's delta function a Gaussian's standard deviation of 1.3 to 1.4 meV, which is four spacings of the lower half of the modes. The modes have Bose–Einstein statistics, and the structure is frozen at every temperature. Anharmonicity, the long free paths of sound waves, any electrons' heat and a film's interfaces are left out.", "known_error": "It usually reads low, and it failed its check on films. For about 55 bulk oxide glasses at room temperature, it gave a median 0.8 of the measured value, and 0.65 to 1.1 for eight in ten. About a quarter of those were measured as diffusivities, which we multiplied by our own heat capacities. For 19 oxide and nitride films the median was 0.8 too, but that range was 0.5 to 1.6, and it predicted the changes between one laboratory's films no better than assuming none. In–Zn and In–Ga–Zn oxides read 0.45 to 0.75, and no oxide of Hf or Zr could be checked. Other temperatures are nearly unchecked, and the cold values can be much lower still, as Si₃N₄'s was at 100 K.", "numerical_tests": "In tests on three to fourteen oxide cells each, other k-points, a higher cutoff or HSE06 moved the value at 300 K by under 2%. Twice the atoms moved Al₂O₃'s by 2%, and SiO₂'s by −1 ± 8%. VASP's force constants, with our own sum, agreed within 3% in two cells.", "cautions": ["Some of these results are doubtful; see the notes after them."], "at_300_k_w_per_m_k": 0.702, "its_standard_error_over_the_cells": 0.01, "by_cell_at_300_k_w_per_m_k": {"1": 0.726, "2": 0.708, "3": 0.668, "4": 0.738, "5": 0.695, "6": 0.677}, "thermal_diffusivity_at_300_k_mm2_per_s": 0.344, "by_temperature_w_per_m_k": {"100 K": 0.394, "150 K": 0.519, "200 K": 0.602, "250 K": 0.66, "300 K": 0.702, "400 K": 0.76, "500 K": 0.795, "600 K": 0.818}, "notes_on_the_results": {"cautions": ["In cells 4 and 6, some interpolated modes away from Γ are imaginary, and are left out."]}}, "minimum_thermal_conductivity": {"method": "Cahill and Pohl's formula, for comparison, with the speeds of sound from Voigt's averages of VASP's r²SCAN+rVV10 elastic constants. For those a learned potential proposed how the ions follow a strain.", "known_error": "For about 75 oxides and nitrides, the value at 300 K was a median 1.0 times the measured one, and 0.7 to 1.6 for eight in ten. Such cells' Young's moduli average about a fifth under the measured ones, so the speeds are probably a tenth low.", "longitudinal_and_transverse_speeds_km_per_s": [5.37, 2.94], "at_300_k_w_per_m_k": 0.98, "at_high_temperature_w_per_m_k": 1.1}, "thermodynamics": {"method": "Our harmonic sums over the same r²SCAN+rVV10 modes of our DFT code, at constant volume.", "known_error": "They weren't checked against measurements. They leave out anharmonicity, expansion, the glass transition and the configurational entropy.", "heat_capacity_j_per_g_k": {"100 K": 0.229, "150 K": 0.347, "200 K": 0.439, "250 K": 0.513, "300 K": 0.572, "400 K": 0.659, "500 K": 0.715, "600 K": 0.753}, "vibrational_entropy_at_300_k_j_per_k_and_mole_of_atoms": 16.8, "zero_point_energy_mev_per_atom": 89.2}, "vibrations": {"method": "Our sums over the same harmonic r²SCAN+rVV10 modes and Allen–Feldman diffusivities of our DFT code, with the cells pooled. A participation ratio is 1 where all atoms share a mode's energy equally.", "known_error": "They weren't checked against measurements. In four cells of various glasses, VASP's wavenumbers agreed within about 5 cm⁻¹ (root mean square). So small a cell describes the lowest band poorly, and overstates a localised mode's participation ratio.", "columns": ["per cent of the modes", "their mean diffusivity in mm²/s", "per cent of the conductivity at 300 K", "their mean participation ratio at Γ", "per cent of the infrared intensity at Γ, by the Born charges of every cell"], "by_wavenumber_per_cm": {"0 to 100": [7.0, 0.725, 22.2, 0.29, 0.8], "100 to 200": [16.3, 0.48, 33.0, 0.36, 3.6], "200 to 300": [14.6, 0.322, 18.5, 0.41, 7.4], "300 to 400": [12.7, 0.233, 10.4, 0.38, 7.3], "400 to 500": [11.4, 0.222, 7.7, 0.37, 10.8], "500 to 600": [8.6, 0.199, 4.4, 0.31, 7.0], "600 to 700": [3.9, 0.08, 0.7, 0.17, 2.4], "700 to 800": [4.1, 0.085, 0.6, 0.17, 3.8], "800 to 900": [4.0, 0.07, 0.3, 0.11, 9.2], "900 to 1000": [7.5, 0.145, 1.1, 0.16, 19.4], "1000 to 1100": [6.4, 0.199, 0.9, 0.15, 16.7], "1100 to 1200": [2.4, 0.217, 0.3, 0.07, 5.9], "1200 to 1300": [0.5, 0.068, 0.0, 0.03, 1.6], "1300 to 1400": [0.3, 0.046, 0.0, 0.02, 1.7], "1400 to 1500": [0.3, 0.043, 0.0, 0.02, 1.4], "1500 to 1600": [0.1, 0.063, 0.0, 0.02, 0.4], "2000 to 2100": [0.1, 0.031, 0.0, 0.02, 0.5]}}, "dielectric_response": {"method": "Perturbation theory in r²SCAN+rVV10 by our DFT code, on a shifted 2×2×2 mesh, with the ions' part from the harmonic modes at Γ. One soft mode can dominate that part in a cell, so these are medians over every cell.", "known_error": "These weren't themselves checked against measurements. In 356 oxide cells both constants were a median 2% above those of a method in VASP, whose static constant erred by about 25% against measured oxides. That one was 1.6 to 1.8 times too high for five of nine films with much La or Zr, and only 0.4 to 0.6 of the four highest measured constants, those of Nb₂O₅, SrTa₂O₆, LaLuO₃ and a bismuth borate.", "electronic_dielectric_constant": 2.9, "static_dielectric_constant": 9.59, "mean_born_charges_e": {"B": 2.15, "O": -1.88, "Si": 3.22, "Y": 3.67}}, "notes_on_the_results": {"caution": ["In these cells, as last relaxed in r²SCAN+rVV10 by our DFT code, boron has only two neighbours within 2 Å at 1 of 12 sites. The learned potential's fast quench often leaves such atoms, which a real glass needn't have. In r²SCAN+rVV10, cells with them typically have a harmonic mode at 1,800 to 2,100 cm⁻¹, which cells without them lack."]}, "run_times": ["r²SCAN+rVV10 relaxation, perturbation theory with a field and Allen–Feldman sums in our DFT code, 6 runs (97 atoms): 416 to 478 s each on 16 vCPUs (AMD EPYC)."]}